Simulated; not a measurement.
{"formula": "SrIn2I4", "space_group": "C2/m", "property": "refractive index and optical absorption", "method": {"name": "r²SCAN+rVV10 by independent particles, moved to HSE06's gap, without excitons, local fields, phonons or spin–orbit coupling", "program": "dft", "known_error": "In our tests on 54 crystals with direct gaps over 1.2 eV, it missed the refractive index measured below the gap by 3% on average, while Abbe numbers were about a quarter too high, and absorption near the edge was often only half the measured."}, "notes": ["If p, d or f levels of I form a band edge, spin–orbit coupling mixes them, which can shrink the spread between polarisations.", "The onsets share the error of HSE06's gap. In our tests on 31 oxides and halides of Zn, Cd, Ga, In, Ge, Sn or Sb, HSE06's gap was nearly always narrower than the measured one, by 0.55 eV on average.", "Coordinates of k are in the reciprocal axes of the conventional cell.", "The remaining notes are on the crystal's structure and ground state.", "The gap of a halide in r²SCAN+rVV10 is typically 25 to 35% too narrow, by our tests."], "caution": "Some of these results are doubtful; see the notes after them.", "values": {"refractive_index_at_long_wavelengths": 2.29, "electronic_permittivity": 5.25, "refractive_index_at_589_nm": 2.48, "refractive_index_at_589_nm_by_polarisation": {"at 4° from a": 2.36, "along b": 2.4, "nearly perpendicular to the ab plane": 2.67}, "birefringence_at_long_wavelengths": 0.174, "birefringence_at_589_nm": 0.305, "abbe_number": 7.9, "onset_of_direct_absorption_at_1_per_μm_eV": 2.99, "onset_above_band_gap_eV": 0.2, "onset_of_direct_absorption_at_10_per_μm_eV": 3.2, "direct_absorption_at_589_nm_per_μm": 0, "efficiency_of_an_ideal_solar_cell_0.5_μm_thick_by_direct_absorption_percent": 4.3}, "structure": {"cell": {"a": 15.243, "b": 4.735, "c": 10.354, "beta": 128.53}, "sites": [["Sr", "2a", 0, 0, 0], ["In", "4i", 0.4108, 0, 0.302], ["I", "4i", 0.0856, 0, 0.3746], ["I", "4i", 0.324, 0, 0.9203]], "relaxed_in": "r²SCAN+rVV10", "starting_structure": "a calculated one from the Alexandria database"}, "ground_state": {"method": "r²SCAN+rVV10", "program": "dft", "energy_above_hull_meV_per_atom": 40, "magnetic_order": "none"}, "notes_on_the_results": {"notes": ["Every transition is moved up by 0.32 eV, which makes the least direct gap 2.98 eV, as in HSE06. The band gap in HSE06 is 2.78 eV, and without phonons nothing is absorbed between the two.", "The transition across r²SCAN+rVV10's least direct gap, at a point near k = (0.37, 0, −0.27), is allowed: its Kane energy 2|p|²/m is 1.52 eV, as a mean over polarisations.", "Some polarisation reaches 1 per μm at 2.98 eV, and at 3.32 eV all of them do, a spread of 0.34 eV. The first polarisation lies perpendicular to the ab plane and the last along b, 90° apart.", "Up to 10 eV, the mean ε₂, smoothed by 0.1 eV, has peaks of 5.1 at 3.6 eV, 12 at 4.8 eV and 3.9 at 8.3 eV.", "Sunlight (AM1.5G) offers 3.2 mA/cm² above the band gap of 2.78 eV, of which a film 500 nm thick on a mirror, with no reflection at its front, absorbs 1.9 by direct transitions. With only the radiative loss of a perfect absorber with that gap, a film's efficiency would be 4.3%.", "Spin–orbit coupling, which is left out, narrows the least direct gap by 0.07 eV, and may move the onsets by as much."]}, "run_times": {"this_property": ["HSE06 single point with band energies (7 atoms, 45 k-points, bands at 7 k-points): 30 s on 16 vCPUs (Intel Xeon).", "r²SCAN+rVV10 single point with independent-particle optics (7 atoms, 72 k-points, 36-point k-mesh for the optics, 106 bands, k·p interpolation between the k-points): 1.7 min on 4 vCPUs (Intel Xeon).", "r²SCAN+rVV10 single point with independent-particle optics (7 atoms, 72 k-points, 1 k-point for the optics, 25 empty bands): 46 s on 4 vCPUs (Intel Xeon).", "Together these used 18 vCPU-minutes."]}}